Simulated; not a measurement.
{"formula": "VMoF6", "space_group": "Fm-3m", "property": "dielectric response", "method": {"name": "r²SCAN+U (U = 1 eV on V and 2.7 eV on Mo) finite displacements for the vibrations and the Born charges, by forces and Berry phases, and HSE06 perturbation theory for the electronic permittivity, at 0 K, in its magnetic order and averaged over that order's domains", "program": "dft", "known_error": "In our tests of this method on magnetic insulators in which HSE06 gave a value, most of them with a U, the electronic permittivity was typically 5% from the measured one (12 crystals, whose mean errors reached 10%), and the static one typically 7% (15, many measured at room temperature, whose mean errors reached 21%), but no tested crystal had a moment on a 4d or 5d metal."}, "notes": ["Perturbation theory here doesn't take r²SCAN with spin, so the electronic permittivity is HSE06's, on the same structure.", "The indices and the reflectance, at normal incidence, hold well below the gap and above the vibrations, and the polarisability is by Clausius and Mossotti's relation.", "Tensors have x along a and y in the plane of a and b, and a Born tensor is that of the atom at its site's listed position, with a row for each direction of the field.", "The listed frequencies are harmonic, at Γ and transverse, with each degenerate set given once, and a negative one is imaginary. Stability away from Γ wasn't calculated.", "The remaining notes are on the crystal's structure and ground state.", "The gap in r²SCAN+U may be too narrow, but a U on Mo or W can also open a gap in a crystal that is really a metal.", "r²SCAN+U can choose the wrong magnetic order, or give one to a crystal that really has none."], "caution": "Some of these results are doubtful; see the notes after them.", "values": {"static_permittivity": null, "electronic_permittivity": 2.37, "ionic_permittivity": null, "refractive_index": 1.54, "principal_refractive_indices": [1.539, 1.539, 1.539], "birefringence": 0.0, "reflectance_below_the_gap": 0.045, "electronic_polarisability_Å3_per_formula_unit": 9.51, "static_permittivity_tensor": null, "electronic_permittivity_tensor": [[2.37, 0, 0], [0, 2.37, 0], [0, 0, 2.37]], "born_charges_e": [{"site": "V", "mean": 3.93}, {"site": "Mo", "mean": 3.68}, {"site": "F", "mean": -1.27, "tensor": [[-2.78, 0, 0], [0, -0.51, 0], [0, 0, -0.51]]}], "infrared_active_frequencies_cm-1": [230, 355, 518], "permittivity_that_each_adds": null, "other_optical_frequencies_cm-1": [-57, 179, 223, 466, 674], "highest_polar_longitudinal_frequency_cm-1": 688}, "structure": {"cell": {"a": 7.98}, "sites": [["V", "4a", 0, 0, 0], ["Mo", "4b", 0.5, 0.5, 0.5], ["F", "24e", 0.2424, 0, 0]], "relaxed_in": "r²SCAN+U (U = 1 eV on V and 2.7 eV on Mo)", "starting_structure": "a calculated one, made by putting other elements into a structure from the Materials Project or the Crystallography Open Database and relaxing it with the learned potential PET-OMat"}, "ground_state": {"method": "r²SCAN+U", "program": "dft", "energy_above_hull_meV_per_atom": 27, "magnetic_order": "ferrimagnetic"}, "notes_on_the_results": {"notes": ["Those differ slightly, which adds to the error of any difference between the runs, and can by itself fail a check.", "The static permittivity is too unsure to count as a result. A vibration at Γ is imaginary, at 57i cm⁻¹, so in r²SCAN+U the crystal would distort, unless zero-point motion or heat holds it. The ions' response holds only at a minimum. Moving the atoms along the vibration at 57i cm⁻¹ would lower the space group to I4/m, R-3 or C2/m, or further, depending on how its components are combined. As calculated, the static permittivity would be 4.94.", "The lowest optical vibration's kinetic energy is 100% F, and the highest one's 100% F.", "The structure's symmetry forbids piezoelectricity.", "For comparison, the crystal was relaxed again and calculated wholly in PBEsol, with a U of 4.38 eV on Mo and 2.4 eV on V. Its volume there is 9.3% smaller, and its space group is C2/m. Its gap on the k-mesh is then 1.64 eV. That gives a mean electronic permittivity of 2.67 and no firm static one, with the lowest vibration at 52i cm⁻¹. That relaxation, and any run in PBEsol with phonons or Berry phases, count in this record's times, but not in its values.", "The remaining notes are on the crystal's structure and ground state.", "The crystal lies 27 meV per atom above another structure of this formula, one built by analogy with a form of CrMoF₆, in space group R-3."]}, "run_times": {"this_property": ["r²SCAN+U finite-difference Γ-point phonons with their ground state (8 atoms, 5×5×5 k-mesh, spin-polarised): 2.0 min on 16 vCPUs (Intel Xeon).", "r²SCAN+U single point with Berry-phase polarisation, 7 runs (8 atoms, 5×5×5 k-mesh, spin-polarised): 9 to 55 s each on 4 vCPUs (Intel Xeon), summing to 3.8 min.", "HSE06 single point (8 atoms, 50 k-points, spin-polarised): 34 s on 16 vCPUs (Intel Xeon).", "HSE06 DFPT permittivity and Born charges with their ground state (8 atoms, 50 k-points, further k-points of its own for the field's response, spin-polarised): 3.3 min on 16 vCPUs (Intel Xeon).", "PBEsol+U single point (8 atoms, 4×4×4 k-mesh, spin-polarised): 7 s on 4 vCPUs (Intel Xeon).", "PBEsol+U search for the lowest filling of the orbitals, 3 runs (8 atoms, 3×3×3 k-mesh, spin-polarised, light settings): 19 to 49 s each on 4 vCPUs (Intel Xeon), summing to 96 s.", "PBEsol+U single point, 10 runs (8 atoms, spin-polarised): from 6 s (48 k-points, light settings) to 61 s (7×7×7 k-mesh) on 4 vCPUs (Intel Xeon), summing to 2.3 min.", "PBEsol+U relaxation, 2 runs (8 atoms, spin-polarised): 22 s (72 k-points, 9 steps) and 72 s (4×4×4 k-mesh, 15 steps) on 4 vCPUs (Intel Xeon).", "PBEsol+U single point with band energies (8 atoms, 7×7×7 k-mesh, bands at 154 k-points, spin-polarised): 14 s on 16 vCPUs (Intel Xeon).", "PBEsol+U single point with band energies (8 atoms, 7×7×7 k-mesh, bands at 10 k-points, spin-polarised): 17 s on 4 vCPUs (Intel Xeon).", "PBEsol+U DFPT Γ-point phonons, permittivity and Born charges with their ground state (8 atoms, 5×5×5 k-mesh, spin-polarised): 2.4 min on 16 vCPUs (Intel Xeon).", "Together these used 2.9 vCPU-hours."]}}